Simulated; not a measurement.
{"formula": "Gd2Mg3Ni2", "space_group": "Cmmm", "property": "Bader charges", "method": {"name": "r²SCAN, with Bader's analysis of the density", "program": "our DFT code", "known_error": "In our tests on over 100 crystals, our DFT code's and VASP's mean charges of an element differed by 0.01 e in the median, and by about 0.3 e at most, in perchlorates, where our DFT code's match a calculation with all the electrons."}, "notes": ["Sites are numbered by element in the order of the structure's list, and are given only where an element's atoms differ by 0.05 e or more.", "A Bader charge is not an oxidation state: in a salt it's usually smaller, and in an alloy it also counts how the atoms share the space.", "Our own script averages the atoms' charges, and gives any maximum of the density on a bond between two like atoms of a non-metal or metalloid to those atoms.", "Electrons between the atoms, as in an electride, count as an atom's unless the density has a maximum there.", "The remaining notes are on the crystal's structure and ground state.", "r²SCAN can choose the wrong magnetic order in a metal."], "values": {"mean_charges_e": {"Gd": 1.24, "Mg": 0.16, "Ni": -1.49}, "charges_of_unlike_sites_e": {"Mg1": -0.44, "Mg2": 0.47}, "mean_basin_volumes_Å3": {"Gd": 19.8, "Mg": 22.5, "Ni": 22.6}}, "structure": {"cell": {"a": 3.888, "b": 21.239, "c": 3.689}, "sites": [["Gd", "4i", 0, 0.1768, 0], ["Mg", "2a", 0, 0, 0], ["Mg", "4j", 0, 0.4202, 0.5], ["Ni", "4j", 0, 0.2867, 0.5]], "relaxed_in": "r²SCAN", "starting_structure": "a calculated one from the Open Quantum Materials Database"}, "ground_state": {"method": "r²SCAN", "program": "our DFT code", "energy_above_hull_meV_per_atom": 5, "magnetic_order": "antiferromagnetic"}, "run_times": {"this_property": ["Our DFT code, r²SCAN single point with Bader charges (14 atoms, 320 k-points, spin-polarised): 43 s on 16 vCPUs (AMD EPYC)."]}}